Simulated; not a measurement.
{"formula": "MoTe2", "space_group": "R3m", "property": "second-order optical susceptibility", "method": {"name": "r²SCAN perturbation theory to third order, for the electrons at low frequency with the ions held, on the structure from r²SCAN+rVV10", "program": "The DFT code, with our own scripts for the figures over directions", "known_error": "In our tests on CdTe, ZnGeP₂, GaAs and ZnO, whose gaps in r²SCAN are under 1.5 eV, the largest entries were 1.2, 1.2, 1.35 and 3.2 times those measured with infrared light (ZnO's by Zu et al., arXiv:2304.14532), and a smaller entry was far rougher."}, "notes": ["The response has local fields but no excitons, and keeps r²SCAN's own gap, which is about 1.1 eV on its k-mesh, though a mesh can miss the band edges.", "d is half of χ⁽²⁾, in Voigt's notation with x along a and z along c. Symmetry, and Kleinman's at low frequency, gives the entries that aren't listed, and all change sign in the inverted crystal.", "A powder's d is Kurtz and Perry's root mean square over orientations, which ignores phase matching. The largest d is a size, without its sign.", "The values leave out spin–orbit coupling.", "The remaining notes are on the crystal's structure and ground state.", "Without spin–orbit coupling, a narrow gap in r²SCAN+rVV10 of a compound of Sb, Te, Hg or Tl can be too wide as well as too narrow."], "structure": {"cell": {"a": 3.546, "c": 21.336}, "sites": [["Mo", "3a", 0, 0, 0], ["Te", "3a", 0, 0, 0.2494], ["Te", "3a", 0, 0, 0.4174]], "relaxed_in": "r²SCAN+rVV10", "starting_structure": "a calculated one from the Alexandria database"}, "values": {"powder_d_pm_per_V": 26.7, "largest_d_with_pump_and_harmonic_polarised_alike_pm_per_V": 50.3, "light_polarised_for_that_d": "along c", "d_pm_per_V": {"d33": -50.3, "d22": 16.9, "d31": -6.44}, "refractive_indices_for_light_polarised": {"across c": 4.341, "along c": 2.933}, "miller_ratio_pm_per_V": 0.009}, "measured": ["Measured on MoTe2 (2H, P63/mmc): refractive index 4.84 (at 1550 nm, in the basal plane, spectroscopic ellipsometry).", "Measured on MoTe2 (2H, P63/mmc): refractive index 3.3 (at 1550 nm, along c, spectroscopic ellipsometry)."], "ground_state": {"method": "r²SCAN+rVV10", "program": "dft", "energy_above_hull_meV_per_atom": 0, "magnetic_order": "none"}, "notes_on_the_results": {"notes": ["Miller's ratio is the powder's d over the cube of the mean linear susceptibility. The run bounds its own numerical error at 0.13 pm/V in an entry of d."]}, "run_times": {"this_property": ["r²SCAN DFPT Raman tensors and χ⁽²⁾ with their ground state (3 atoms, 7×7×7 k-mesh, 13×13×13 k-mesh for the density and further k-points of its own for the field's response): 60 s on 16 vCPUs (AMD EPYC)."]}}